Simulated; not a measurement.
{"formula": "LuFe2", "space_group": "Fd-3m", "property": "relaxed structure and ground state", "method": {"name": "OFR2", "program": "VASP 6.6.1", "in_general": "The crystal is relaxed with density functional theory in VASP, a plane-wave PAW code, using OFR2, a meta-GGA functional that takes the density's Laplacian in place of the orbitals' kinetic energy, with spin. DFT starts from a learned potential's guess (PET-MAD or PET-OMat) where that lies near the starting structure, and from the starting structure too where the guess goes far. A few collinear magnetic orders are tried wherever a moment survives, and the relaxation keeps the starting symmetry unless such an order lowers it. All this is at 0 K, for perfectly ordered crystals, without zero-point energy, spin–orbit coupling, a Hubbard U or long-range dispersion forces. VASP gives the energies, forces and stresses, and our own optimiser moves the atoms and the cell, with the stress corrected for the finite cutoff. In our tests 14 of 17 magnets with up to four atoms gave a result, for 4 to 38 core-hours each, and most larger ones hadn't after three hours on 16 CPUs. Its stress missed its energy's slope by enough to move the volumes of elemental H, Mn and Fe by 4 to 5%, and its forces on Zr were noisy by up to 0.08 eV/Å. Two elements that it doesn't take here converged in it to energies that seem too low by over 0.1 eV per atom, and a compound could do the same.", "caveats": ["In our tests this functional took one or more elements, which it isn't run on, to energies that seem too low by over 0.1 eV per atom. A compound could do the same."]}, "structure": {"origin_choice": 2, "cell": {"a": 7.049}, "sites": [["Lu", "8a", 0.125, 0.125, 0.125], ["Fe", "16d", 0.5, 0.5, 0.5]], "relaxed_in": "OFR2", "starting_structure": "a calculated one from the Materials Project", "before_relaxation": {"space_group": "Fd-3m", "origin_choice": 2, "cell": {"a": 7.204}, "sites": [["Lu", "8a", 0.125, 0.125, 0.125], ["Fe", "16d", 0.5, 0.5, 0.5]]}}, "values": {"volume_Å3_per_atom": 14.59, "density_g_per_cm3": 10.87, "formation_energy_eV_per_atom": -0.142, "band_gap_eV": 0.0, "magnetic_order": "ferromagnetic", "net_spin_moment_μB_per_formula_unit": 3.02, "largest_atomic_spin_moment_μB": 1.88}, "notes_on_the_results": {"notes": ["Relaxed LuFe₂: space group Fd-3m, 6 atoms in the primitive cell, 14.59 Å³ per atom, 10.87 g/cm³", "Neighbours: Lu has 12 Fe at 2.92 Å and 4 Lu at 3.05 Å. Fe has 6 Fe at 2.49 Å and 6 Lu at 2.92 Å [icosahedron].", "Formation energy: −0.142 eV per atom, from hcp Lu (space group P6_3/mmc) and ferromagnetic bcc Fe (space group Im-3m).", "Magnetism: ferromagnetic, with a net moment of 3.02 μB per formula unit (μ₀M = 0.804 T). The moments within atomic spheres, whose radii are about 0.4 of each atom's shortest bond and so grow with it, are Lu −0.28, Fe 1.88 μB. The opposed moments on Lu are too small to count in the order's name, and over 0.5 μB they would make it ferrimagnetic.", "This is the lowest state found from six collinear starts (one more did not converge). On the structure relaxed from parallel spins, rougher runs with fewer k-points give the states these energies in meV per Fe, by the share of Fe–Fe pairs that are opposed: parallel, 0; 1/4 at 2.52 Å and half at 4.36 Å, +93; 1/3 at 2.52 Å and 2/3 at 4.36 Å, +109; 2/3 at 2.52 Å and 2/3 at 4.36 Å, +195. With the full k-points, the best other state lies 84 meV per Fe higher. The list leaves out further states, from +225 up.", "Band gap (OFR2): none, so it is a metal. The density of states at the Fermi level, averaged over about 0.1 eV, is 0.86 per eV per atom. Its spin polarisation is 29%, in favour of the majority spin."]}, "run_times": {"this_calculation": ["VASP, OFR2 single point, 5 runs (6 atoms, light settings): from 94 s (7×7×7 k-mesh) to 7.0 min (8×8×8 k-mesh, spin-polarised) on 4 vCPUs, summing to 22 min.", "VASP, OFR2 single point, 7 runs (spin-polarised): from 12 min (12 atoms, 216 k-points, light settings) to 93 min (12 atoms, 256 k-points) on 16 vCPUs (AMD EPYC), summing to 4.0 h.", "The learned potential PET-OMat, finite-difference Hessian to precondition DFT's relaxation, 5 runs: from 6 s (6 atoms) to 14 s (12 atoms) on 4 vCPUs (AMD EPYC), summing to 53 s.", "VASP, OFR2 relaxation, 3 runs (spin-polarised): from 40 min (6 atoms, 6×6×6 k-mesh, 5 steps) to 2.0 h (6 atoms, 8×8×8 k-mesh, 10 steps) on 16 vCPUs, summing to 4.2 h.", "VASP, OFR2 relaxation (12 atoms, 256 k-points, spin-polarised, 8 steps): 5.1 h on 32 vCPUs (AMD EPYC).", "VASP, OFR2 single point, with its SCF unconverged, 2 runs (6 atoms, 6×6×6 k-mesh, spin-polarised, light settings): 68 to 71 min each on 4 vCPUs (AMD EPYC).", "VASP, check of an input that wasn't run, unfinished: 2 s on 4 vCPUs (AMD EPYC).", "VASP, check of an input that wasn't run, unfinished: 2 s on 16 vCPUs (AMD EPYC).", "VASP, check of an input that wasn't run, unfinished: 2 s on 32 vCPUs (AMD EPYC).", "VASP, OFR2 relaxation, with its SCF unconverged, 2 runs (12 atoms, 108 k-points, spin-polarised): 77 to 88 min each on 16 vCPUs (AMD EPYC).", "VASP, OFR2 relaxation, with its SCF unconverged (12 atoms, 256 k-points, spin-polarised): 2.7 h on 32 vCPUs (AMD EPYC).", "VASP, OFR2 single point with band energies (6 atoms, 8×8×8 k-mesh, bands at 68 k-points, spin-polarised): 12 min on 16 vCPUs (AMD EPYC).", "Together these used 438 vCPU-hours."]}}